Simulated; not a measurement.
{"formula": "C2H12Cl4N4O2OsS2", "space_group": "P-4", "property": "relaxed structure and formation energy", "method": {"name": "r²SCAN+rVV10", "program": "dft", "known_error": "On molecular and organic crystals with hydrogen in our tests, none with a Hubbard U, it put 14 formation energies 0.1 eV per atom below their measured enthalpies, and made volumes 5% too small, on average. Its competing phases and elements may have used any of our builds. Put on one zero, their energies agreed within 0.13 meV per atom in nine of ten, but about one magnetic run in fifty ended in another state."}, "notes": ["The values with spin–orbit coupling rest on a further run, with no atom moved and the spins started along c. All the others leave it out.", "The hull is built from a list of measured and predicted phases of these elements, in the same method. Most of those were relaxed by a learned potential and then loosely by DFT, which in a few left the potential's cell as it was.", "In our tests the cohesive energies of 22 transition metals missed by 0.4 eV per atom on average, and a compound carries its elements' errors in proportion.", "The formation energy leaves out zero-point energy, which matters with so much hydrogen, and in our tests those of compounds rich in N–H bonds lay 0.06 to 0.19 eV per atom below their measured enthalpies.", "The cohesive energy is relative to free atoms, and not to free molecules.", "An organic compound can lie far above the hull and still keep, since its bonds change only over high barriers.", "The groups are judged by their atoms' distances, and leave out bonds to metals.", "A label such as N1 counts that element's sites, in the structure's order.", "Our list of phases has no other structure of this formula, so none was compared.", "Without a U, the gap in r²SCAN+rVV10 of a compound with moments on an open d shell can be several times too narrow.", "The magnetic orders were compared without spin–orbit coupling, which is strong on Os, and can change which is lowest.", "r²SCAN+rVV10 can choose the wrong magnetic order, or give one to a crystal that really has none."], "structure": {"cell": {"a": 8.356, "c": 9.19}, "sites": [["Os", "2g", 0, 0.5, 0.173], ["C", "4h", 0.0431, 0.3167, 0.8478], ["O", "4h", 0.2856, 0.4425, 0.5434], ["N", "4h", 0.0288, 0.7553, 0.7377], ["N", "4h", 0.178, 0.3945, 0.83], ["H", "4h", 0.0248, 0.2362, 0.6393], ["H", "4h", 0.1377, 0.8065, 0.7502], ["H", "4h", 0.1984, 0.4235, 0.4758], ["H", "4h", 0.2286, 0.4074, 0.7283], ["H", "4h", 0.2383, 0.4334, 0.9188], ["H", "4h", 0.3709, 0.6272, 0.4882], ["S", "4h", 0.0474, 0.7065, 0.0186], ["Cl", "4h", 0.0333, 0.698, 0.367], ["Cl", "4h", 0.2759, 0.4439, 0.1822]], "relaxed_in": "r²SCAN+rVV10", "before_relaxation": {"source": "a calculated one from the Materials Cloud three-dimensional crystals database, as copied in the data set Massive Atomic Diversity", "space_group": "P-4", "cell": {"a": 8.474, "c": 9.076}, "sites": [["Os", "2g", 0, 0.5, 0.1642], ["C", "4h", 0.0411, 0.3173, 0.8363], ["O", "4h", 0.2926, 0.4393, 0.5342], ["N", "4h", 0.0307, 0.7553, 0.7259], ["N", "4h", 0.1737, 0.3954, 0.8181], ["H", "4h", 0.0168, 0.2435, 0.6222], ["H", "4h", 0.137, 0.8107, 0.7407], ["H", "4h", 0.2095, 0.4167, 0.4611], ["H", "4h", 0.2262, 0.4076, 0.7141], ["H", "4h", 0.2311, 0.4365, 0.9099], ["H", "4h", 0.3696, 0.6145, 0.4925], ["S", "4h", 0.0474, 0.7038, 0.0102], ["Cl", "4h", 0.0245, 0.6947, 0.3589], ["Cl", "4h", 0.271, 0.4489, 0.1719]]}}, "values": {"formation_energy_eV_per_atom": -0.58, "energy_above_hull_meV_per_atom": 126, "cohesive_energy_eV_per_atom": 3.85, "band_gap_eV": 1.08, "gap_is_direct": false, "least_direct_gap_eV": 1.11, "density_g_per_cm3": 2.69, "volume_Å3_per_atom": 11.88, "magnetic_order": "antiferromagnetic", "kind_of_order_is_decided_in_this_method": true, "net_moment_μB_per_formula_unit": 0.0, "formation_energy_with_spin_orbit_eV_per_atom": -0.581, "band_gap_with_spin_orbit_eV": 1.02, "covalent_groups_of_non_metals_per_formula_unit": {"CH4N2S": 2, "H2O": 2}, "dimensions_of_bonding": 0, "is_polar": false, "nearest_neighbours_Å": {"O–H": 0.97, "N–H": 1.01, "C–N": 1.31, "C–S": 1.75, "Os–S": 2.27, "Os–Cl": 2.35, "H–Cl": 2.4}, "neighbours": {"Os": "2 S at 2.27 Å and 4 Cl (2 at 2.35 and 2 at 2.45 Å) [OsS₂Cl₄ octahedron, angles 86 to 103°]", "C": "2 N at 1.31 and 1.32 Å (121° apart) and 1 S at 1.75 Å", "O": "2 H at 0.97 and 0.99 Å (105° apart)", "N1 and N2": "2 H at 1.01 to 1.03 Å (118 to 120° apart) and 1 C at 1.31 to 1.32 Å", "H1 and H2": "1 N at 1.01 Å, facing 1 Cl at 2.58 to 2.61 Å (N–H···Cl 138 to 139°)", "H3": "1 O at 0.97 Å, facing 1 Cl at 2.40 Å (O–H···Cl 160°)", "H4": "1 N at 1.03 Å, facing 1 O at 1.79 Å (N–H···O 171°)", "H5": "1 N at 1.01 Å, facing 1 Cl at 2.44 Å (N–H···Cl 151°)", "H6": "1 O at 0.99 Å, facing 1 O at 1.77 Å (O–H···O 166°)", "S": "1 C at 1.75 Å and 1 Os at 2.27 Å (C–S–Os 114°)", "Cl1": "1 H at 2.40 Å (bonded to another atom) and 1 Os at 2.45 Å", "Cl2": "1 Os at 2.35 Å"}, "lowest_mixture_of_other_formulas": [{"formula": "NH4Cl", "space_group": "P-43m", "share_of_atoms": 0.622, "formation_energy_eV_per_atom": -0.706, "structure_is_from": "the Materials Project"}, {"formula": "CO2", "space_group": "Pa-3", "share_of_atoms": 0.111, "formation_energy_eV_per_atom": -1.384, "structure_is_from": "the Materials Project"}, {"formula": "OsS2", "space_group": "Pa-3", "share_of_atoms": 0.089, "formation_energy_eV_per_atom": -0.528, "structure_is_from": "the Materials Project"}, {"formula": "NH4OsCl6", "space_group": "C2/c", "share_of_atoms": 0.089, "formation_energy_eV_per_atom": -0.728, "structure_is_by_analogy": true}, {"formula": "N2", "space_group": "P4_2/mnm", "share_of_atoms": 0.037, "formation_energy_eV_per_atom": -0.047, "structure_is_from": "the Materials Project"}, {"formula": "C", "share_of_atoms": 0.037}, {"formula": "S", "share_of_atoms": 0.015}], "energy_above_that_mixture_meV_per_atom": 126}, "notes_on_the_results": {"notes": ["DFT reaches this structure both by itself and after a learned potential has taken the relaxation's first steps. No distortion of lower symmetry was looked for, except any that an order of spins or orbitals brings, so the crystal may be unstable against one.", "Through its 2 S and 4 Cl, Os shares corners with 2 C. Through its 2 N and 1 S, C shares a corner with 1 Os. That count leaves out O.", "The strongest bonds, judged by their lengths, form separate OsC₂N₄H₈S₂Cl₄ and H₂O groups, and the shortest contact between those is O–H at 1.77 Å. That joins two of one kind of part, and not parts of different kinds. Between atoms other than H it is O–O at 2.74 Å.", "The formation energy is relative to hcp Os, graphite, O₂ molecules, N₂ molecules, H₂ molecules, orthorhombic S₈ and Cl₂ molecules.", "The band gap is indirect, from Z to R. The least direct gap lies at Z."]}, "run_times": {"relaxation_and_ground_state": ["The learned potential PET-MAD, first guess at the structure, which DFT may not use (54 atoms): 38 s on 4 vCPUs (AMD EPYC).", "r²SCAN+rVV10 single point, 12 runs: from 11 s (54 atoms, 3×3×3 k-mesh, light settings) to 45 s (54 atoms, 64 k-points, spin-polarised) on 16 vCPUs (Intel Xeon), summing to 5.7 min.", "r²SCAN+rVV10 relaxation, 4 runs (54 atoms, spin-polarised): from 61 s (64 k-points, 2 steps) to 3.2 min (64 k-points, 5 steps) on 16 vCPUs (Intel Xeon), summing to 6.8 min.", "r²SCAN+rVV10 single point with band energies, 3 runs (54 atoms, spin-polarised): from 56 s (64 k-points, bands at 43 k-points) to 73 s (64 k-points, bands at 56 k-points) on 16 vCPUs, summing to 3.2 min.", "r²SCAN+rVV10+SOC single point with band energies (54 atoms, 3×3×3 k-mesh, bands at 17 k-points): 85 s on 16 vCPUs (Intel Xeon).", "Together these used 4.6 vCPU-hours."]}}